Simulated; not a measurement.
{"formula": "NaCeMnWO6", "space_group": "R3m", "property": "altermagnetism and spin splitting", "method": {"name": "r²SCAN+U (U = 1 eV on Ce, 1.7 eV on Mn and 3 eV on W)", "program": "dft", "known_error": "Its classing of a given order agreed with a second analysis for all 137 antiferromagnets in our tests, so it is as sure as the calculated order and structure."}, "notes": ["These values belong to the calculated collinear order, which may well not be the real one, and another order would have others.", "The values leave out spin–orbit coupling.", "The remaining notes are on the crystal's structure and ground state.", "An order of f orbitals can distort a crystal far more here than it really does.", "In our tests on oxides, the gap in r²SCAN with a U missed measured ones by 0.5 eV on average, and was about as often too wide as too narrow.", "r²SCAN+U can choose the wrong magnetic order, or give one to a crystal that really has none."], "caution": "The crystal's structure or ground state is in some doubt; see the notes after the results.", "values": {"is_altermagnet": false, "largest_spin_moment_within_a_sphere_μB": 4.06}, "structure": {"cell": {"a": 5.675, "c": 13.9}, "sites": [["Na", "3a", 0, 0, 0], ["Ce", "3a", 0, 0, 0.4932], ["Mn", "3a", 0, 0, 0.7652], ["W", "3a", 0, 0, 0.267], ["O", "9b", 0.1513, 0.8487, 0.3608], ["O", "9b", 0.1711, 0.8289, 0.865]], "relaxed_in": "r²SCAN+U (U = 1 eV on Ce, 1.7 eV on Mn and 3 eV on W)", "starting_structure": "a calculated one from the Alexandria database"}, "ground_state": {"method": "r²SCAN+U", "program": "dft", "energy_above_hull_meV_per_atom": 98, "magnetic_order": "antiferromagnetic"}, "notes_on_the_results": {"notes": ["In the calculated order, Mn spins are opposed in 2/3 of the Mn–Mn pairs at 5.68 Å and in none at 8.03 Å. In the calculated order, Ce spins are opposed in 2/3 of the Ce–Ce pairs at 5.68 Å and in none at 8.03 Å. The real crystal's pattern can be another.", "It isn't an altermagnet, since a translation takes one spin's atoms to the other's, which makes the two spins' bands the same at every k-point. None of the orders that were searched is one.", "The remaining notes are on the crystal's structure and ground state.", "The crystal's relaxation began in space group F-43m with 10 atoms in the primitive cell, and didn't keep that symmetry.", "In rougher runs, whose k-points may differ, another magnetic order lies only 0.1 meV per Ce or Mn atom above the one that is given, and has a gap in r²SCAN+U that is about 0.4 eV wider."]}}